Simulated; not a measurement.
{"formula": "RbTaTeO6", "space_group": "P-31c", "property": "spin–orbit splittings at the band edges", "method": {"name": "r²SCAN with spin–orbit coupling", "program": "dft", "known_error": "In our tests on 11 semiconductors with no atom heavier than tellurium, r²SCAN's split-off energies were typically 5% under the measured ones (in Carrier and Wei, arXiv:cond-mat/0403409), while its gaps are usually too narrow, and its spin splittings have had only one test against measurement (Sakano et al., arXiv:1205.3005)."}, "notes": ["The bands, and so the gap, were made self-consistent with spin–orbit coupling, with no atom moved.", "The crystal has an inversion, which with time reversal keeps every level twofold, so no band's spins are split.", "The remaining notes are on the crystal's structure and ground state.", "The gap in r²SCAN is typically 20 to 30% too narrow, by our tests."], "values": {"r²SCAN_gap_without_the_coupling_eV": 2.95, "r²SCAN_gap_with_the_coupling_eV": 2.95, "valence_top_at": "M", "conduction_bottom_at": "Γ", "valence_spin_splitting_meV": 0, "valence_spin_splitting_coefficient_α_eV_Å": 0, "conduction_spin_splitting_meV": 0, "conduction_spin_splitting_coefficient_α_eV_Å": 0}, "structure": {"cell": {"a": 5.308, "c": 12.531}, "sites": [["Rb", "2b", 0, 0, 0], ["Ta", "2c", "1/3", "2/3", 0.25], ["Te", "2d", "2/3", "1/3", 0.25], ["O", "12i", 0.0087, 0.3978, 0.6626]], "relaxed_in": "r²SCAN", "starting_structure": "a calculated one from the Alexandria database"}, "ground_state": {"method": "r²SCAN", "program": "dft", "energy_above_hull_meV_per_atom": 87, "magnetic_order": "none"}, "notes_on_the_results": {"notes": ["Without the coupling, neither edge is a threefold level that lies clear of the other bands, so no split-off energy is given.", "The remaining notes are on the crystal's structure and ground state.", "The crystal lies 87 meV per atom above another structure of this formula, one built by analogy with a form of RbTaWO₆, in space group Imma."]}, "run_times": {"this_property": ["r²SCAN+SOC single point with band energies (18 atoms, 48 k-points, with a search for the band edges over many further k-points): 26 s on 16 vCPUs (Intel Xeon)."]}}